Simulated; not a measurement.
{"formula": "V6O5F19", "space_group": "P1", "property": "relaxed structure and formation energy", "method": {"name": "r²SCAN+U+rVV10 (U = 1 eV on V)", "program": "dft", "known_error": "On oxides and halides with a U in our tests, it missed measured formation enthalpies by 0.03 eV per atom and volumes by 2% on average; but in 131 F-rich crystals, r²SCAN+rVV10, mostly without a U, made every volume smaller than the measured one, by 6% on average. Its competing phases and elements may have used any of our builds. Put on one zero, their energies agreed within 0.13 meV per atom in nine of ten, but about one magnetic run in fifty ended in another state."}, "notes": ["DFT took every step of the relaxation. No distortion of lower symmetry was looked for, except any that an order of spins or orbitals brings, so the crystal may be unstable against one.", "The energies of the metals with a U, and of O₂, F₂ and Cl₂, each have a shift that is fitted to measured formation enthalpies.", "In our tests on fluorides of Cr and Co, the method favoured the metal's higher valence by about 0.2 eV per metal atom, which bears on the energy above the hull.", "A label such as V1 counts that element's sites, in the structure's order.", "The formation energy is relative to V's fitted energy, O₂'s fitted energy and F₂'s fitted energy.", "Its gap is called direct or indirect in the zone of the magnetic cell, which is twice as large as the crystal's primitive cell and folds its bands.", "In our tests on five chlorides and bromides, the gap in r²SCAN with a U was up to 1.5 eV too narrow. We have tested no fluoride, whose gap may be several eV too narrow.", "r²SCAN+U+rVV10 can choose the wrong magnetic order, or give one to a crystal that really has none.", "A U can give moments to a compound with one d electron that really has none, as it does the metal SrVO₃, and VO₂, whose ions really pair."], "caution": "Some of these results are doubtful; see the notes after them.", "structure": {"cell": {"a": 5.007, "b": 5.42, "c": 13.782, "alpha": 81.55, "beta": 89.82, "gamma": 88.21}, "sites": [["V", "1a", 0, 0, 0], ["V", "1a", 0.0191, 0.6458, 0.6656], ["V", "1a", 0.4177, 0.7084, 0.3292], ["V", "1a", 0.4635, 0.4941, 0.001], ["V", "1a", 0.5025, 0.1129, 0.6732], ["V", "1a", 0.9305, 0.1926, 0.3438], ["O", "1a", 0.1703, 0.2457, 0.9712], ["O", "1a", 0.1835, 0.8944, 0.6381], ["O", "1a", 0.1774, 0.5584, 0.2975], ["O", "1a", 0.2846, 0.7458, 0.97], ["O", "1a", 0.7756, 0.9461, 0.3757], ["F", "1a", 0.0935, 0.5513, 0.7883], ["F", "1a", 0.0961, 0.239, 0.4503], ["F", "1a", 0.0969, 0.888, 0.1195], ["F", "1a", 0.2556, 0.0399, 0.3024], ["F", "1a", 0.2931, 0.4172, 0.6361], ["F", "1a", 0.3527, 0.0658, 0.7872], ["F", "1a", 0.356, 0.3914, 0.1193], ["F", "1a", 0.3556, 0.7256, 0.4523], ["F", "1a", 0.5857, 0.1072, 0.5517], ["F", "1a", 0.586, 0.4303, 0.889], ["F", "1a", 0.6045, 0.7788, 0.2228], ["F", "1a", 0.6889, 0.1206, 0.0397], ["F", "1a", 0.6999, 0.7953, 0.7069], ["F", "1a", 0.6601, 0.4334, 0.3716], ["F", "1a", 0.765, 0.6124, 0.0382], ["F", "1a", 0.7876, 0.2823, 0.7042], ["F", "1a", 0.8589, 0.6111, 0.5573], ["F", "1a", 0.8651, 0.9407, 0.89], ["F", "1a", 0.8501, 0.2766, 0.2209]], "relaxed_in": "r²SCAN+U+rVV10 (U = 1 eV on V)", "before_relaxation": {"source": "a calculated one from the Materials Project", "space_group": "P1", "cell": {"a": 5.375, "b": 5.599, "c": 15.03, "alpha": 79.75, "beta": 89.71, "gamma": 86.99}, "sites": [["V", "1a", 0, 0, 0], ["V", "1a", 0.0102, 0.6561, 0.6666], ["V", "1a", 0.4292, 0.7299, 0.3341], ["V", "1a", 0.4548, 0.4896, 0.0027], ["V", "1a", 0.4818, 0.1128, 0.6722], ["V", "1a", 0.9342, 0.2222, 0.34], ["O", "1a", 0.1669, 0.2411, 0.9772], ["O", "1a", 0.1788, 0.8955, 0.6457], ["O", "1a", 0.2104, 0.552, 0.321], ["O", "1a", 0.2701, 0.739, 0.9809], ["O", "1a", 0.7507, 0.9991, 0.3532], ["F", "1a", 0.0456, 0.5405, 0.7828], ["F", "1a", 0.0622, 0.2073, 0.4496], ["F", "1a", 0.0635, 0.8743, 0.1146], ["F", "1a", 0.2349, 0.0399, 0.3095], ["F", "1a", 0.2699, 0.4145, 0.6485], ["F", "1a", 0.3713, 0.0366, 0.7844], ["F", "1a", 0.3759, 0.3605, 0.1145], ["F", "1a", 0.4148, 0.7469, 0.4508], ["F", "1a", 0.5402, 0.1341, 0.5552], ["F", "1a", 0.5463, 0.4463, 0.8932], ["F", "1a", 0.5587, 0.8044, 0.2247], ["F", "1a", 0.6932, 0.1202, 0.0283], ["F", "1a", 0.6954, 0.8017, 0.6929], ["F", "1a", 0.6986, 0.4791, 0.365], ["F", "1a", 0.7398, 0.6061, 0.0328], ["F", "1a", 0.7512, 0.2725, 0.6986], ["F", "1a", 0.8889, 0.6167, 0.5617], ["F", "1a", 0.8931, 0.9431, 0.8948], ["F", "1a", 0.9079, 0.3482, 0.2235]]}}, "values": {"formation_energy_eV_per_atom": -2.721, "energy_above_hull_meV_per_atom": 25, "band_gap_eV": 1.91, "gap_is_direct": true, "least_direct_gap_eV": 1.91, "density_g_per_cm3": 3.35, "volume_Å3_per_atom": 12.32, "magnetic_order": "antiferromagnetic", "kind_of_order_is_decided_in_this_method": true, "net_moment_μB_per_formula_unit": 0.0, "dimensions_of_bonding": 2, "is_polar": true, "nearest_neighbours_Å": {"V–O": 1.57, "V–F": 1.73}, "neighbours": {"V1 and V4": "2 O (1 at 1.60 to 1.61 and 1 at 2.03 to 2.10 Å) and 4 F (3 at 1.73 to 1.79 and 1 at 2.28 to 2.43 Å) [VO₂F₄ octahedron, uneven bonds, angles 74 to 105°]", "V2": "1 O at 1.60 Å and 5 F (4 at 1.73 to 1.90 and 1 at 2.31 Å) [VOF₅ octahedron, uneven bonds, angles 76 to 104°]", "V3 and V6": "2 O (1 at 1.57 and 1 at 2.38 Å) and 4 F at 1.73 to 1.93 Å [VO₂F₄ octahedron, uneven bonds, angles 75 to 104°]", "V5": "5 F at 1.73 to 1.95 Å and 1 O at 2.12 Å [VF₅O octahedron, uneven bonds, angles 82 to 99°]", "O1, O2 and O4": "2 V (1 at 1.60 to 1.61 and 1 at 2.03 to 2.12 Å) (148 to 152° apart)", "O3 and O5": "2 V (1 at 1.57 and 1 at 2.38 Å) (143° apart)", "F1, F2, F3, F6, F7, F8, F9, F10, F11, F17, F18 and F19": "1 V at 1.73 to 1.74 Å", "F4, F5, F13 and F14": "2 V at 1.89 to 1.95 Å (134 to 151° apart)", "F12, F15 and F16": "2 V (1 at 1.76 to 1.81 and 1 at 2.28 to 2.43 Å) (133 to 145° apart)"}, "shortest_distances_of_other_pairs_Å": {"V–V": 3.53}, "lowest_mixture_of_other_formulas": [{"formula": "VOF3", "space_group": "P2_1/c", "share_of_atoms": 0.833, "formation_energy_eV_per_atom": -2.7, "structure_is_from": "our own calculations"}, {"formula": "VF4", "space_group": "P2_1/c", "share_of_atoms": 0.167, "formation_energy_eV_per_atom": -2.982}], "energy_above_that_mixture_meV_per_atom": 25, "lower_form_from_a_second_start": {"space_group": "P1", "cell": {"a": 5.506, "b": 5.506, "c": 12.139, "alpha": 76.97, "beta": 89.46, "gamma": 87.36}, "sites": [["V", "1a", 0, 0, 0], ["V", "1a", 0.0206, 0.6426, 0.6664], ["V", "1a", 0.4046, 0.7072, 0.3334], ["V", "1a", 0.446, 0.4923, 0.0002], ["V", "1a", 0.4921, 0.1143, 0.6663], ["V", "1a", 0.9047, 0.2065, 0.3334], ["O", "1a", 0.1998, 0.2005, 1], ["O", "1a", 0.2211, 0.8408, 0.6666], ["O", "1a", 0.2094, 0.5093, 0.3332], ["O", "1a", 0.2334, 0.7019, 1], ["O", "1a", 0.7134, 1.0048, 0.3334], ["F", "1a", -0.0378, 0.5169, 0.808], ["F", "1a", -0.0325, 0.1814, 0.476], ["F", "1a", -0.0322, 0.8462, 0.1409], ["F", "1a", 0.1999, -0.0075, 0.3327], ["F", "1a", 0.2271, 0.3571, 0.6677], ["F", "1a", 0.4632, 0.0049, 0.8109], ["F", "1a", 0.4617, 0.3377, 0.1419], ["F", "1a", 0.468, 0.681, 0.476], ["F", "1a", 0.4584, 0.1531, 0.5216], ["F", "1a", 0.4615, 0.4776, 0.8587], ["F", "1a", 0.47, 0.8211, 0.191], ["F", "1a", 0.7198, 0.1724, 0.0003], ["F", "1a", 0.7386, 0.8511, 0.6649], ["F", "1a", 0.6958, 0.4877, 0.334], ["F", "1a", 0.7069, 0.6606, 0.0002], ["F", "1a", 0.7155, 0.3389, 0.6661], ["F", "1a", 0.967, 0.6556, 0.5243], ["F", "1a", 0.9662, 0.9867, 0.8592], ["F", "1a", 0.9654, 0.3252, 0.1909]]}}, "notes_on_the_results": {"notes": ["The hull is built from a list of measured and predicted phases of these elements, in the same method. Most of those were relaxed by a learned potential and then loosely by DFT, which in a few left the potential's cell as it was. Where a further search of such a phase's structure and magnetic order ended lower and lowers the hull, that result counts.", "The crystal's relaxation moved far from the starting structure.", "Through their 2 O and 4 F, V1, V3, V4 and V6 each share corners with 4 V (V–O/F–V 133 to 152°). Through their 1 O and 5 F, V2 and V5 each share corners with 4 V (V–O/F–V 137 to 150°).", "The strongest bonds, judged by their lengths, form layers, and the shortest contact between those is O–F at 2.83 Å.", "Started from a learned potential's guess instead, DFT relaxes the crystal into another form, with space group P1 and 11.94 Å³ per atom, which is 7 meV per atom lower. That form is antiferromagnetic, with moments of up to 0.74 μB within atomic spheres.", "Neighbours in that form: V1 and V4 have 2 O (1 at 1.59 to 1.60 and 1 at 2.04 to 2.15 Å) and 4 F (3 at 1.74 to 1.77 and 1 at 2.27 to 2.52 Å). V2 has 1 O at 1.59 Å and 5 F (2 at 1.74, 2 at 1.89 and 1 at 2.43 Å). V3 and V6 have 2 O (1 at 1.57 and 1 at 2.42 Å) and 4 F at 1.74 to 1.96 Å [VO₂F₄ octahedron, uneven bonds, angles 76 to 104°]. V5 has 5 F (2 at 1.73, 1 at 1.78 and 2 at 1.94 Å) and 1 O at 2.17 Å [VF₅O octahedron, uneven bonds, angles 81 to 99°]. O1, O2 and O4 have 2 V (1 at 1.59 to 1.60 and 1 at 2.04 to 2.17 Å) (172 to 179° apart). O3 and O5 have 2 V (1 at 1.57 and 1 at 2.42 Å) (178 to 179° apart). F1, F2, F3, F6, F7, F8, F9, F10, F11, F17, F18 and F19 have 1 V at 1.73 to 1.74 Å. F4, F5, F13 and F14 have 2 V at 1.89 to 1.96 Å (161 to 169° apart). F12, F15 and F16 have 2 V (1 at 1.75 to 1.78 and 1 at 2.27 to 2.52 Å) (161 to 180° apart). The shortest V–V distance is 3.63 Å.", "In that form the strongest bonds, judged by their lengths, form layers, and the shortest contact between those is F–F at 2.75 Å.", "The other values and the later notes are of the crystal, and not of that form.", "Another structure of this formula, one from the Materials Project in space group P1 too but with its atoms arranged differently, lies 10 meV per atom below the crystal. That structure has a formation energy of −2.731 eV per atom and 11.9 Å³ per atom, and is listed with 30 atoms in its primitive cell. On its own mesh of k-points, that structure's gap is 1.8 eV in r²SCAN+U+rVV10 (a full calculation may find another magnetic order, and a gap that differs by about 1 eV).", "Occupations of the d shells' natural orbitals, out of 1 for each spin, with U = 1 eV on V: V1, 0.36, 0.32, 0.31, 0.30, 0.22 in both spins; V2, majority 0.37, 0.33, 0.32, 0.29, 0.22 and minority 0.37, 0.32, 0.29 × 2, 0.21; V3, 0.39, 0.34, 0.31, 0.28, 0.21 in both spins; V4, 0.36, 0.32, 0.31, 0.30, 0.23 in both spins. Other sites are left out.", "The electrons with a U may settle in several states, and this is the lowest that a search found in this cell."]}, "run_times": {"relaxation_and_ground_state": ["The learned potential PET-OMat, first guess at the structure, which DFT may not use (30 atoms): 12 s on 4 vCPUs (AMD EPYC).", "r²SCAN+U+rVV10 single point, 43 runs: from 9 s (30 atoms, 18 k-points, light settings) to 97 s (60 atoms, 24 k-points, spin-polarised, light settings) on 16 vCPUs, summing to 24 min.", "r²SCAN+U+rVV10 search for the lowest filling of the orbitals, 4 runs (spin-polarised, light settings): from 35 s (60 atoms, 4 k-points) to 66 s (30 atoms, 9 k-points) on 16 vCPUs (Intel Xeon), summing to 3.0 min.", "r²SCAN+U+rVV10 relaxation, 13 runs (spin-polarised): from 16 s (30 atoms, 18 k-points, 2 steps) to 3.8 min (60 atoms, 18 k-points, 10 steps) on 16 vCPUs, summing to 22 min.", "r²SCAN+U+rVV10 single point with band energies, 2 runs (60 atoms, 60 k-points, spin-polarised): 2.3 min (bands at 45 k-points) and 6.7 min (bands at 56 k-points) on 16 vCPUs.", "Together these used 15 vCPU-hours."]}}